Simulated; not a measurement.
{"material": "Pd₃Sn on AlGaN₂(000-1)", "family": "contacts to nitride semiconductors", "design": {"semiconductor": "AlGaN2", "face": "(000-1)", "contact": "Pd3Sn"}, "name": "Pd₃Sn on AlGaN₂(000-1)", "semiconductor": "AlGaN2", "semiconductor_face": "(000-1)", "contact": "Pd3Sn", "contact_structure": "relaxed from COD 9004160", "contact_space_group": "Pm-3m", "spin": "none, so any magnetic order is left out", "terminating_element": null, "segregated_element": null, "method": "Periodic cells of alternating semiconductor and contact, each with two interfaces and its own orientation of the contact, which takes the strain. The learned potential PET-MAD chose each cell's endings and arrangement. Our DFT code then relaxed all but the semiconductor's middle in r²SCAN (PAW, 480 eV). A barrier joins r²SCAN's Fermi level to the bulk's HSE06 band edges through the electrostatic potential in that middle, with spin–orbit coupling in the valence edge. It is the named face's, and the interface energy is the mean of that face's and the opposite one's. The interface energy is against the bulk semiconductor and the strained contact, whose strain energy is the learned potential's, at the chemical potentials given, which are in the middle of any range that is left free, and against the pure element for any added atoms. That with no reservoir has each cell at the potentials that favour it least, of those that the two crystals allow with the difference between the two mixed elements held as given. A relaxation has settled once its forces are under 0.12 eV/Å and the next step promises under 0.03 eV, or once they are under 0.35 eV/Å and two steps have gained under 0.03 eV.", "check_against_measurements": {"summary": "This method failed its comparison with measurements on such contacts. Against published electron barriers of 13 contacts on GaN and AlN, it was 1.16 eV off (root mean square), though studies of n-type and p-type layers differ by more than that among themselves. Within one study, the difference between two contacts was 1.00 eV off, which is worse than the 0.42 eV of predicting none. AlGaN₂, BN, most compounds and interface energies are unchecked. That comparison came before the search was made to favour stoichiometric faces, and a rerun of most of its cases was still worse than predicting none. The calculated gaps of GaN and AlN are 3.15 and 5.61 eV, against a measured 3.43 (Liu et al., MRS Proceedings) and 6.02 (Physical Review B 82, 075208, 2010). So these values are this method's, and aren't known to be a real contact's.", "properties": {}}, "notes": ["with one cell, the barrier is that of the arrangement found, and another search could give a different one", "across this face the ordered alloy is a stack of pure planes, and each face is tried with only three of its four endings, so which parent compound's layer the contact meets, and a surplus of up to a plane, needn't be a preference", "on this polar face the barrier is rough, as the potential's slope in the semiconductor's middle is followed in a straight line to the face", "every interface is clean and at 0 K; the search lets the outer 3 to 4 Å of each crystal mix, which for a reactive metal can take up most or all of the contact, as that may be only 11 Å thick", "the search is short and can miss the lowest arrangement, and the barriers have no image lowering or band bending", "the k-mesh is shifted to leave out the zone's centre, so states at a band's very edge aren't sampled; a negative barrier means that the Fermi level lies in the band, and its size is rough", "VASP supplied the band edges' small steps from the k-mesh to the true extrema, and the spin–orbit shift", "the two mixed elements' chemical potentials differ as the energies of formation of AlN and GaN do, or as nearly as the contact allows", "in choosing the cells, any more or less N than a stoichiometric face has was priced at whichever end of the semiconductor's range of chemical potentials favours it least", "AlGaN₂ is an ordered crystal, which stands for the alloy with equal parts", "the search could add or remove outer atoms, so the element that meets the contact needn't be the one that usually ends this face"], "electron_barrier_eV": 2.99, "hole_barrier_eV": 1.19, "hse06_band_gap_eV": 4.18, "interface_energy_J_per_m2": 1.9, "interface_energy_with_no_reservoir_J_per_m2": 2.01, "values_are": "means over the cells", "cells_without_a_result": 0, "barrier_standard_error_eV": 0.27, "barrier_standard_error_is": "from the 0.27 eV by which such a contact's cells usually scatter", "chemical_potentials_against_the_elements_eV": {"Al": -2.6, "Ga": -0.65, "N": -0.65, "Pd": -0.36, "Sn": -1.08}, "cells": [{"contact_face": "(111)", "contact_strains_percent": [-3.7, -3.7], "area_angstrom2": 25.7, "formula": "Al15Ga12N27Pd17Sn6", "electron_barrier_eV": 2.99, "hole_barrier_eV": 1.19, "interface_energy_J_per_m2": 1.9, "rough_electron_barrier_at_the_opposite_face_eV": 1.46, "k_mesh": [6, 6, 1], "largest_force_eV_per_angstrom": 0.062, "relaxation_settled": true, "thickest_mixed_layer_angstrom": 0.0, "contact_atoms": 23, "contact_atoms_over_3.6_angstrom_from_the_semiconductors": 16, "structure_from_the_learned_potential": {"lattice_angstrom": [[4.718, 2.724, 0.0], [-4.718, 2.724, 0.0], [-0.204, -0.681, 37.509]], "species": ["Sn", "Pd", "Pd", "Pd", "Sn", "Pd", "Pd", "Pd", "Al", "Al", "Al", "N", "N", "N", "Ga", "Ga", "Ga", "N", "N", "N", "Al", "Al", "Al", "N", "N", "N", "Ga", "Ga", "Ga", "N", "N", "N", "Al", "Al", "Al", "N", "N", "N", "Ga", "Ga", "Ga", "N", "N", "N", "Al", "Al", "Al", "N", "N", "N", "Ga", "Ga", "Ga", "N", "N", "N", "Al", "Al", "Al", "N", "N", "N", "Pd", "Sn", "Pd", "Pd", "Pd", "Pd", "Sn", "Pd", "Sn", "Pd", "Pd", "Pd", "Sn", "Pd", "Pd"], "cartesian_positions_angstrom": [[3.194, 3.625, -15.377], [0.825, 2.25, -15.427], [-1.533, 3.649, -15.444], [0.853, 4.986, -15.461], [0.043, 3.632, -13.174], [0.058, 0.857, -12.89], [2.358, 2.284, -12.875], [-2.28, 2.304, -12.895], [-0.009, 0.03, -10.492], [1.608, 2.711, -10.486], [-1.594, 2.7, -10.49], [0.002, 3.63, -9.975], [-3.145, 3.628, -9.89], [-1.572, 0.906, -9.868], [0.001, 3.631, -7.948], [1.573, 0.906, -7.908], [-1.572, 0.907, -7.9], [-1.565, 2.729, -7.282], [0.002, 5.438, -7.281], [1.564, 2.726, -7.282], [-1.568, 2.726, -5.374], [0.002, -0.004, -5.374], [1.57, 2.725, -5.374], [-3.145, 3.631, -4.818], [-1.572, 0.906, -4.82], [0.0, 3.631, -4.812], [-3.145, 3.632, -2.846], [-1.573, 0.908, -2.846], [0.0, 3.632, -2.846], [-1.573, 2.724, -2.178], [0.0, 0.0, -2.178], [1.573, 2.724, -2.178], [-1.573, 2.724, -0.286], [0.0, 0.0, -0.286], [1.573, 2.724, -0.286], [-3.145, 3.632, 0.286], [-1.573, 0.908, 0.286], [0.0, 3.632, 0.286], [-3.145, 3.632, 2.252], [-1.573, 0.908, 2.252], [0.0, 3.632, 2.252], [-1.573, 2.724, 2.919], [0.0, 0.0, 2.919], [1.573, 2.724, 2.919], [-1.571, 2.724, 4.818], [0.0, 0.001, 4.818], [1.574, 2.725, 4.812], [-3.145, 3.635, 5.382], [-1.576, 0.906, 5.386], [0.003, 3.631, 5.386], [1.573, 0.917, 7.348], [3.137, 3.629, 7.356], [0.008, 3.629, 7.356], [-1.576, 2.728, 7.992], [0.002, 0.005, 7.991], [1.571, 2.718, 8.039], [-1.547, 2.72, 9.886], [4.691, 2.716, 9.885], [1.572, 2.739, 9.969], [-0.008, 3.645, 10.422], [-1.568, 0.919, 10.421], [-3.145, 3.611, 10.459], [-0.259, 3.764, 12.55], [-3.162, 3.056, 12.516], [-1.202, 1.108, 12.53], [0.644, 1.518, 14.733], [-1.701, 2.855, 14.853], [0.665, 4.237, 15.041], [2.999, 2.824, 14.895], [-0.147, 0.265, 17.295], [-0.147, 2.96, 17.305], [2.209, 1.614, 17.216], [-2.49, 1.616, 17.34], [1.411, 2.907, 19.672], [-3.306, 2.923, 19.658], [-0.952, 1.549, 19.725], [-0.951, 4.277, 19.654]]}, "structure_relaxed_in_r2scan": {"lattice_angstrom": [[4.718, 2.724, 0.0], [-4.718, 2.724, 0.0], [-0.235, -0.697, 37.531]], "species": ["Sn", "Pd", "Pd", "Pd", "Sn", "Pd", "Pd", "Pd", "Al", "Al", "Al", "N", "N", "N", "Ga", "Ga", "Ga", "N", "N", "N", "Al", "Al", "Al", "N", "N", "N", "Ga", "Ga", "Ga", "N", "N", "N", "Al", "Al", "Al", "N", "N", "N", "Ga", "Ga", "Ga", "N", "N", "N", "Al", "Al", "Al", "N", "N", "N", "Ga", "Ga", "Ga", "N", "N", "N", "Al", "Al", "Al", "N", "N", "N", "Pd", "Sn", "Pd", "Pd", "Pd", "Pd", "Sn", "Pd", "Sn", "Pd", "Pd", "Pd", "Sn", "Pd", "Pd"], "cartesian_positions_angstrom": [[3.206, 3.615, -15.47], [0.837, 2.243, -15.409], [-1.524, 3.648, -15.431], [0.87, 4.982, -15.472], [0.042, 3.618, -13.178], [0.045, 0.813, -12.918], [2.332, 2.278, -12.881], [-2.262, 2.292, -12.918], [-0.017, 0.042, -10.507], [1.613, 2.715, -10.493], [-1.604, 2.697, -10.504], [-0.002, 3.633, -9.98], [-3.149, 3.632, -9.89], [-1.574, 0.912, -9.853], [-0.002, 3.633, -7.965], [1.572, 0.908, -7.92], [-1.573, 0.909, -7.904], [-1.565, 2.733, -7.278], [0.003, 5.437, -7.278], [1.56, 2.727, -7.28], [-1.57, 2.728, -5.376], [0.001, -0.005, -5.376], [1.567, 2.725, -5.376], [-3.146, 3.632, -4.816], [-1.573, 0.908, -4.82], [-0.0, 3.632, -4.81], [-3.145, 3.632, -2.846], [-1.573, 0.908, -2.846], [0.0, 3.632, -2.846], [-1.573, 2.724, -2.178], [0.0, 0.0, -2.178], [1.573, 2.724, -2.178], [-1.573, 2.724, -0.286], [0.0, 0.0, -0.286], [1.573, 2.724, -0.286], [-3.145, 3.632, 0.286], [-1.573, 0.908, 0.286], [0.0, 3.632, 0.286], [-3.145, 3.632, 2.252], [-1.573, 0.908, 2.252], [0.0, 3.632, 2.252], [-1.573, 2.724, 2.919], [0.0, 0.0, 2.919], [1.573, 2.724, 2.919], [-1.572, 2.727, 4.82], [0.0, 0.003, 4.82], [1.573, 2.728, 4.814], [-3.145, 3.639, 5.381], [-1.576, 0.91, 5.384], [0.004, 3.634, 5.385], [1.573, 0.925, 7.348], [3.137, 3.636, 7.354], [0.01, 3.637, 7.355], [-1.573, 2.735, 7.987], [0.002, 0.012, 7.987], [1.574, 2.727, 8.039], [-1.544, 2.735, 9.877], [4.692, 2.729, 9.88], [1.573, 2.752, 9.969], [-0.007, 3.662, 10.425], [-1.563, 0.936, 10.43], [-3.142, 3.621, 10.457], [-0.313, 3.814, 12.554], [-3.147, 3.033, 12.505], [-1.17, 1.154, 12.529], [0.664, 1.476, 14.735], [-1.684, 2.826, 14.863], [0.706, 4.211, 15.027], [3.028, 2.784, 14.875], [-0.156, 0.259, 17.317], [-0.156, 2.954, 17.262], [2.201, 1.604, 17.224], [-2.499, 1.602, 17.367], [1.387, 2.856, 19.683], [-3.326, 2.884, 19.654], [-0.969, 1.51, 19.752], [-0.965, 4.228, 19.656]]}}], "notes_on_the_results": {"notes": ["the search could add or remove atoms at the chemical potentials given, as if from a reservoir, and the interface energy includes what that gained; had the two crystals been their only source, with pure elements left over or the alloy's proportions shifted, the same cells would give 2.01 J/m², or less if those elements reacted in turn"]}, "run_times": ["structure search with the learned potential PET-MAD (77 atoms): 421 s on 16 vCPUs (AMD EPYC).", "r²SCAN relaxation in our DFT code (77 atoms): 137 s on 16 vCPUs (AMD EPYC).", "r²SCAN single point in our DFT code (77 atoms): 221 s on 16 vCPUs (AMD EPYC)."]}